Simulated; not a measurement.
{"formula": "CuGaO2", "space_group": "R-3m", "property": "lattice thermal conductivity", "of": {"temperature_K": 600}, "method": {"name": "the phonons' Boltzmann equation with three-phonon, four-phonon and isotope scattering, and wave-like tunnelling between branches, on forces from r²SCAN", "program": "The DFT code, phono3py 4.13 and FourPhonon 1.3, with our own scripts for the force constants", "known_error": "In our test of r²SCAN near 300 K on 7 crystals with such strongly damped phonons, it was typically a factor of 1.4 from the measured value, and mostly too low."}, "notes": ["The crystal is taken as perfectly ordered, and any mixing of its elements on one kind of site, as in a solid solution, would usually lower the conductivity, and greatly if their masses differ widely.", "The conductivity is a mean over directions, for the perfect lattice as it is at 0 K, whether or not that survives to this temperature.", "The force constants were fitted to the forces in 108 randomly displaced supercells, with Born charges found by perturbation theory with r²SCAN.", "The strongest bonds set the cubic forces' share, which says little of a loosely held atom.", "The carriers' medians are weighted by the heat that each mode carries, and that of the free path needn't be the product of the other two. These medians follow whichever modes still carry the heat, so more scattering can raise them.", "Branches are counted from the lowest at each wavevector.", "The phonons' mesh has 3,969 wavevectors, and a listed mode's share of the heat is that of all its equivalent wavevectors together. The modes nearest Γ also stand for the longer waves that the mesh misses, so their shares, and those of the lowest frequencies, depend on the mesh. The four-phonon rates are sampled at random, so the lifetime and share of a mode that is scattered mostly that way can be far off.", "Tunnelling between branches is in the conductivity, and is left out of the shares of the heat and of the medians. Tunnelling isn't calculated again for any figure in grains, with one isotope or without four-phonon scattering.", "The grains' walls are taken to scatter every phonon.", "Wavevectors q are in the reciprocal axes of the conventional cell.", "The remaining notes are on the crystal's structure and ground state.", "r²SCAN puts Cu's and Ag's filled d levels too high, so such a compound's gap is typically 0.8 to 1.5 eV too narrow, and can close."], "caution": "Some of these results are doubtful; see the notes after them.", "structure": {"cell": {"a": 2.966, "c": 17.148}, "sites": [["Cu", "3a", 0, 0, 0], ["Ga", "3b", 0, 0, 0.5], ["O", "6c", 0, 0, 0.1079]], "relaxed_in": "r²SCAN", "starting_structure": "a calculated one from the Materials Project"}, "values": {"conductivity_W_per_m_K": 12, "conductivity_by_axis_W_per_m_K": {"a": 9.6, "b": 9.6, "c": 16}, "isotopically_pure_conductivity_W_per_m_K": 12, "conductivity_in_100_nm_grains_W_per_m_K": 7.5, "lattice_thermal_diffusivity_mm2_per_s": 3.3, "isochoric_heat_capacity_MJ_per_m3_K": 3.53, "heat_carriers": {"median_free_path_nm": 30, "median_speed_km_per_s": 3.5, "median_lifetime_ps": 6.9, "percent_of_heat_capacity_that_carries_half_the_heat": 0.94}, "frequency_below_which_heat_is_carried_cm-1": {"50%": 75, "90%": 256}, "percent_of_heat_by_frequency_cm-1": {"0 to 50": 28, "50 to 100": 26, "100 to 150": 17, "150 to 200": 13, "200 to 250": 5, "250 to 300": 2, "300 to 350": 2, "350 to 400": 1, "400 to 450": 2, "over 450": 3}, "percent_of_heat_by_branch": {"1": 24, "2": 19, "3": 26, "4": 10, "5": 11, "6": 3, "7 to 12": 6}, "modes_that_carry_the_most_heat": [{"branch": 1, "at": "q = (1/21, 0, 0)", "equivalent_wavevectors": 6, "frequency_cm-1": 14, "speed_km_per_s": 2.3, "lifetime_ps": 430, "percent_of_heat": 5.0}, {"branch": 3, "at": "q = (0, 0, 1/3)", "equivalent_wavevectors": 2, "frequency_cm-1": 58, "speed_km_per_s": 8.9, "lifetime_ps": 50, "percent_of_heat": 3.4}, {"branch": 2, "at": "q = (1/21, 0, 1/3)", "equivalent_wavevectors": 6, "frequency_cm-1": 38, "speed_km_per_s": 4.5, "lifetime_ps": 59, "percent_of_heat": 2.4}, {"branch": 3, "at": "q = (1/21, 0, 1/3)", "equivalent_wavevectors": 6, "frequency_cm-1": 63, "speed_km_per_s": 8.1, "lifetime_ps": 18, "percent_of_heat": 2.3}, {"branch": 3, "at": "q = (1/21, 0, 0)", "equivalent_wavevectors": 6, "frequency_cm-1": 39, "speed_km_per_s": 6.0, "lifetime_ps": 26, "percent_of_heat": 2.0}, {"branch": 2, "at": "q = (0, 0, 1/3)", "equivalent_wavevectors": 2, "frequency_cm-1": 15, "speed_km_per_s": 2.3, "lifetime_ps": 410, "percent_of_heat": 1.9}, {"branch": 1, "at": "q = (0, 0, 1/3)", "equivalent_wavevectors": 2, "frequency_cm-1": 15, "speed_km_per_s": 2.3, "lifetime_ps": 410, "percent_of_heat": 1.9}, {"branch": 3, "at": "q = (0, 1/21, 1/3)", "equivalent_wavevectors": 6, "frequency_cm-1": 62, "speed_km_per_s": 8.1, "lifetime_ps": 14, "percent_of_heat": 1.9}], "heat_capacity_weighted_anharmonic_linewidth_percent_of_frequency": 4.3, "that_linewidth_without_four_phonon_scattering_percent": 2.5, "cubic_forces_at_classical_thermal_displacements_percent_of_harmonic": 23, "four_phonon_percent_of_heat_carrying_phonons_scattering": 22, "tunnelling_percent_of_conductivity": 2}, "ground_state": {"method": "r²SCAN", "program": "dft", "energy_above_hull_meV_per_atom": 0, "magnetic_order": "none"}, "notes_on_the_results": {"notes": ["The conductivity would be 48% higher without four-phonon scattering, and 1% higher in the relaxation-time approximation. The rise without four-phonon scattering is more than those collisions' share suggests, partly since it rests on modes with little other scattering, which are sampled coarsely.", "Our own correction for the longest sound waves, which phono3py's mesh samples poorly, gives 11% of the conductivity.", "At 600 K its phonons are strongly damped. Heat then also shifts their frequencies, which is left out, and can change the value by a third or more.", "A separate calculation of its harmonic spectrum, by frozen waves, found no imaginary mode at its own wavevectors."]}, "run_times": {"this_property": ["Drawing of randomly displaced supercells: 1 s on 4 vCPUs (Intel Xeon).", "r²SCAN single point, 108 runs: from 9 s (16 atoms, 3×3×3 k-mesh) to 65 s (32 atoms, 18 k-points) on 4 vCPUs, summing to 58 min.", "r²SCAN single point, 4 runs (32 atoms): from 14 s to 46 s (both of those: 48 k-points) on 16 vCPUs, summing to 1.8 min.", "r²SCAN DFPT permittivity and Born charges with their ground state (4 atoms, 432 k-points, 576-point k-mesh for the field's response in a reduced basis): 61 s on 4 vCPUs (AMD EPYC).", "phono3py and FourPhonon, phonon Boltzmann transport with three-phonon scattering and randomly sampled four-phonon processes, after a fit of force constants to given forces (4 atoms, 3,969 three-phonon q-points): 4.5 min on 16 vCPUs (AMD EPYC).", "Together these used 5.6 vCPU-hours."]}}